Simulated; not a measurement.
{"property": "hyperfine couplings of a paramagnetic defect, as ESR and ENDOR would see them", "host": "wurtzite AlN", "formula": "AlN", "defect": "B on a site of Al next to Li on a site of Al", "symbol": "B_Al–Li_Al", "charge": 0, "spin_S": "1", "method": "Every coupling is calculated by DFT, and not measured, in the plane-wave PAW program VASP 6.6.1 (a patched build), with the tensors as in Szász, Hornos, Marsman and Gali (Phys. Rev. B 88, 075202). Each is under its method's name: the screened hybrid HSE06; DD-PBE0, an unscreened hybrid with a share of 1/ε∞ = 0.236 of exact exchange (with ε∞ from r²SCAN in our DFT code); the meta-GGA r²SCAN; or the GGA PBEsol. With less exact exchange a trapped carrier tends to spread further. The cell has 160 sites, on r²SCAN's lattice from our DFT code, with the Γ point alone, a cutoff of 435 eV and the PAW files Al_GW, B, Li_sv_GW and N. The starting structure and the spin came from an earlier search over sites, shapes and spins, in r²SCAN and HSE06 in our DFT code. HSE06 relaxed it at that spin, aiming at forces under 0.05 eV/Å. Each method was then made self-consistent at that one structure and spin, from HSE06's orbitals. To show the one k-point's error, which is probably smaller in the hybrids, PBEsol was also run on a 2×2×2 Monkhorst–Pack mesh. The contact term includes VASP's perturbative term for the core's polarisation at B and N, which VASP finds with a GGA's potential in every method. It leaves out the frozen core's polarisation at Al. No zero-field splitting is given, since this method can't give one for spins on heavier atoms or on separate anions. The calculation is scalar-relativistic, with no spin–orbit coupling, and so has no g shift and no orbital term. It has no vibrations either. Nuclear spins, moments and abundances are from EasySpin's table, after Stone (IAEA INDC(NDS)-0658 and 0650).", "lab_check": "For nuclei other than transition-metal guests' own, the method passed its check against 73 measured couplings of 45 centres: HSE06's median error in a coupling's size was 7%, with 65 within 30%. DD-PBE0's was 7%, r²SCAN's 10% and PBEsol's 19%. HSE06's median error in 16 measured quadrupole couplings' sizes was 8%, and 58 of 71 centres had the point group of their source's model. Signs weren't checked, and many of the measured values were read from abstracts or from others' tables. Another 8 measured centres have no finished calculation.", "known_error": "In tests in HSE06 on a few centres, the largest coupling of the atom with the most spin changed by up to 7% in a cell twice as large (5 centres, in SiC, AlN, Si₃N₄ and HfO₂), by up to 3% with a higher cutoff and finer grids (9 centres), and by under 1% when relaxed further (10). In the first two of those tests, weaker couplings changed by up to 11% and 6%. All of those were at the Γ point. For five more centres in smaller cells of InGaZnO₄, In₂O₃ and ZnO, three of them at a mean-value point, the higher cutoff and finer grids changed none by over 4%. In narrower gaps the spin reaches further, and the errors are larger: for Se⁺ in Si, in PBEsol, 512 sites on a mesh changed the nearest Si's coupling by about 20%, and a weaker one by over a factor of two. Each PAW file was tested on a few small radicals or free ions, against all-electron X2C in PySCF in the same functional, with the coupling's operator by our own code. Each isotope below has VASP's error in a for the worst test with s-like spin, and for the worst with pure p or d spin, whose a comes from polarisation alone, where there was such a test. Those errors are percentages of the all-electron HSE06 value, and a positive one lies on the side away from zero. With p or d spin, much of r²SCAN's and PBEsol's difference from HSE06 in a is this error in the core's treatment, so b and the atoms' spins compare the functionals more fairly. The field gradients weren't tested in that way. Quadrupole couplings of B, Zn, Ga, Ge and In may be somewhat off. Searching 61 defects again, with three times the random moves, found a lower state at 7 of their 183 stable charges (4%).", "definitions": "Couplings are for H = S·A·I, with the state's whole spin S, and include the sign of the isotope's magnetic moment. The isotropic part a is the contact term. The axial part b is half of the dipolar principal value of largest size, so an axial tensor has a + 2b along its axis and a − b across it. At g = 2, 28.0 MHz splits a line by 1 mT. Vzz is the electric field gradient's principal value of largest size, and η is |Vxx − Vyy|/|Vzz|. In the methods other than HSE06, b and Vzz are from the principal values whose axes lie nearest to HSE06's. An atom's spin is the net spin, in electrons, of all the space that is nearer to it than to any other atom, so a vacancy's is shared among its neighbours. The parts by angular momentum are those within its PAW sphere, which misses much of a diffuse orbital and can take in some of a neighbour's. Places are in Å from the defect's middle. They and the axes are in the Cartesian frame of the primitive cell below. A small v is a vacancy.", "notes": ["The quadrupole coupling of Al may be somewhat too small, through its PAW file.", "The quadrupole coupling of Li may be somewhat too large. "], "structure_in_HSE06": {"in_words": "One B lies on a 4-fold site of Al, with 4 N at 1.61 to 1.66 Å. One Li lies on a 4-fold site of Al, with 4 N at 1.89 to 2.33 Å. Those two atoms are 3.28 Å apart.", "atoms_as_element_x_y_z_spin": ["B -1.64 -0.01 0.10 -0.01", "Li 1.64 0.01 -0.10 0.06", "N -0.46 -0.92 -0.51 0.77", "N -1.59 1.54 -0.45 0.00", "N -1.58 -0.03 1.75 0.00", "N -2.96 -0.83 -0.46 0.09", "N 1.54 1.86 -0.53 0.07", "N 3.20 -1.00 -0.52 0.06", "N 1.54 -0.04 2.17 0.72"]}, "spin_on_all_atoms_by_element": {"HSE06": {"Al": 0.01, "B": -0.01, "Li": 0.06, "N": 1.95}, "DD-PBE0": {"Al": 0.01, "B": -0.01, "Li": 0.06, "N": 1.95}, "r²SCAN": {"Al": 0.0, "B": -0.02, "Li": 0.05, "N": 1.96}, "PBEsol": {"Al": 0.04, "B": -0.01, "Li": 0.06, "N": 1.91}, "PBEsol on the mesh": {"Al": 0.05, "B": -0.01, "Li": 0.06, "N": 1.9}}, "isotopes": {"¹¹B": {"I": "3/2", "γ/2π_MHz/T": 13.663, "Q_barn": 0.04059, "natural_abundance_percent": 80.1, "tests_on_radicals": {"with s-like spin": {"all_electron_a_in_HSE06_MHz": 375, "VASP's_error_percent": {"HSE06": 1, "r²SCAN": 2, "PBEsol": 4}}, "with pure p spin": {"all_electron_a_in_HSE06_MHz": -22.0, "VASP's_error_percent": {"HSE06": 99, "r²SCAN": -81, "PBEsol": 5}}, "VASP's_error_in_b_in_HSE06_percent": 2}}, "⁷Li": {"I": "3/2", "γ/2π_MHz/T": 16.548, "Q_barn": -0.04, "natural_abundance_percent": 92.41, "tests_on_radicals": {"with s-like spin": {"all_electron_a_in_HSE06_MHz": 385, "VASP's_error_percent": {"HSE06": -5, "r²SCAN": -7, "PBEsol": -4}}}}, "¹⁴N": {"I": "1", "γ/2π_MHz/T": 3.078, "Q_barn": 0.02044, "natural_abundance_percent": 99.632, "tests_on_radicals": {"with s-like spin": {"all_electron_a_in_HSE06_MHz": 127, "VASP's_error_percent": {"HSE06": 2, "r²SCAN": 13, "PBEsol": 5}}, "with pure p spin": {"all_electron_a_in_HSE06_MHz": 26.2, "VASP's_error_percent": {"HSE06": 6, "r²SCAN": 67, "PBEsol": 22}}, "VASP's_error_in_b_in_HSE06_percent": 3}}, "²⁷Al": {"I": "5/2", "γ/2π_MHz/T": 11.103, "Q_barn": 0.1466, "natural_abundance_percent": 100.0, "tests_on_radicals": {"with s-like spin": {"all_electron_a_in_HSE06_MHz": 640, "VASP's_error_percent": {"HSE06": -1, "r²SCAN": -5, "PBEsol": 0}}, "with pure p spin": {"all_electron_a_in_HSE06_MHz": -118, "VASP's_error_percent": {"HSE06": 4, "r²SCAN": 11, "PBEsol": -4}}, "VASP's_error_in_b_in_HSE06_percent": 0}}}, "about_the_shells": "No symmetry was imposed on the runs. The approximate point group has those of the crystal's operations that keep the nearby atoms within 0.07 Å (0.2 Å in a flexible network, if its bonds match), and the main spins and their couplings within 15%, in HSE06 or on a mesh if one was run. Spins and tensors are averaged over it, since the supercell and its k-point often have less symmetry than the defect. Where they split like nuclei by more than that, the group found is too low. A shell is the nuclei of one element that lie about as far from the defect's middle and whose principal values match within about 5% of the largest, by symmetry or by chance. Its values are their mean, and its place, neighbours and axis are those of one of them. Only the defect's own atoms, those with the most spin and the most strongly coupled are given, and none that lies nearly as close to the defect's image in the next cell. The values are for one frozen structure, whose spin can be gathered on fewer atoms than ESR finds. A real centre that hops or tunnels between like distortions shows their average, and one on another of the host's sites may differ.", "approximate_point_group": "C1", "shells": [{"nucleus": "¹¹B", "count": 1, "role": "the defect's own", "place_Å": "-1.64 -0.01 0.10", "from_the_nearest_atom_with_the_most_spin_Å": 1.61, "neighbours": "4 N at 1.61 to 1.66 Å", "spin_on_each_atom": {"HSE06": -0.013, "DD-PBE0": -0.013, "r²SCAN": -0.016, "PBEsol": -0.006, "PBEsol on the mesh": -0.006}, "spin_in_its_sphere_in_HSE06": {"s": -0.005, "p": -0.014}, "isotropic_a_MHz": {"HSE06": -11.4, "DD-PBE0": -11.3, "r²SCAN": -12.8, "PBEsol": -8.44, "PBEsol on the mesh": -8.32}, "core's_part_of_a_in_HSE06_MHz": 0.95, "axial_b_MHz": {"HSE06": 1.19, "DD-PBE0": 1.19, "r²SCAN": 1.06, "PBEsol": 0.91, "PBEsol on the mesh": 0.91}, "principal_values_in_HSE06_MHz": [-13.2, -12.1, -9.06], "axis_of_b_in_HSE06": "0.78 -0.54 -0.32", "quadrupole_coupling_eQVzz/h_MHz": {"HSE06": 0.28, "DD-PBE0": 0.28, "r²SCAN": 0.29, "PBEsol": 0.3, "PBEsol on the mesh": 0.29}, "η_in_HSE06": 0.65}, {"nucleus": "⁷Li", "count": 1, "role": "the defect's own", "place_Å": "1.64 0.01 -0.10", "from_the_nearest_atom_with_the_most_spin_Å": 2.33, "neighbours": "4 N at 1.89 to 2.33 Å", "spin_on_each_atom": {"HSE06": 0.06, "DD-PBE0": 0.06, "r²SCAN": 0.054, "PBEsol": 0.057, "PBEsol on the mesh": 0.058}, "spin_in_its_sphere_in_HSE06": {"s": -0.001, "p": 0.006}, "isotropic_a_MHz": {"HSE06": -6.61, "DD-PBE0": -6.67, "PBEsol": -5.14, "PBEsol on the mesh": -4.61}, "axial_b_MHz": {"HSE06": -1.42, "DD-PBE0": -1.4, "r²SCAN": -1.2, "PBEsol": -0.86, "PBEsol on the mesh": -0.86}, "principal_values_in_HSE06_MHz": [-9.44, -5.27, -5.11], "axis_of_b_in_HSE06": "-0.40 0.92 0.03", "quadrupole_coupling_eQVzz/h_MHz": {"HSE06": 0.43, "DD-PBE0": 0.43, "r²SCAN": 0.41, "PBEsol": 0.35, "PBEsol on the mesh": 0.35}, "η_in_HSE06": 0.43}, {"nucleus": "¹⁴N", "count": 1, "role": "the one with the most spin in HSE06", "place_Å": "-0.46 -0.92 -0.51", "neighbours": "1 B at 1.61 Å, 2 Al at 1.96 to 1.98 Å and 1 Li at 2.33 Å", "spin_on_each_atom": {"HSE06": 0.767, "DD-PBE0": 0.764, "r²SCAN": 0.735, "PBEsol": 0.633, "PBEsol on the mesh": 0.638}, "spin_in_its_sphere_in_HSE06": {"s": 0.019, "p": 0.507}, "isotropic_a_MHz": {"HSE06": 13.1, "DD-PBE0": 12.7, "r²SCAN": 24.2, "PBEsol": 8.93, "PBEsol on the mesh": 8.9}, "core's_part_of_a_in_HSE06_MHz": -18.1, "axial_b_MHz": {"HSE06": 18.1, "DD-PBE0": 18.1, "r²SCAN": 17.6, "PBEsol": 14.7, "PBEsol on the mesh": 14.9}, "principal_values_in_HSE06_MHz": [49.3, -5.25, -4.86], "axis_of_b_in_HSE06": "0.79 0.51 0.35", "quadrupole_coupling_eQVzz/h_MHz": {"HSE06": 4.86, "DD-PBE0": 4.85, "r²SCAN": 4.57, "PBEsol": 3.75, "PBEsol on the mesh": 3.82}, "η_in_HSE06": 0.43}, {"nucleus": "¹⁴N", "count": 1, "place_Å": "1.54 -0.04 2.17", "from_the_nearest_atom_with_the_most_spin_Å": 3.46, "neighbours": "3 Al at 1.89 to 1.90 Å and 1 Li at 2.27 Å", "spin_on_each_atom": {"HSE06": 0.724, "DD-PBE0": 0.72, "r²SCAN": 0.651, "PBEsol": 0.525, "PBEsol on the mesh": 0.534}, "spin_in_its_sphere_in_HSE06": {"s": 0.017, "p": 0.477}, "isotropic_a_MHz": {"HSE06": 10.4, "DD-PBE0": 10.1, "r²SCAN": 19.5, "PBEsol": 6.34, "PBEsol on the mesh": 6.61}, "core's_part_of_a_in_HSE06_MHz": -16.8, "axial_b_MHz": {"HSE06": 16.9, "DD-PBE0": 16.8, "r²SCAN": 15.5, "PBEsol": 11.9, "PBEsol on the mesh": 12.1}, "principal_values_in_HSE06_MHz": [44.2, -6.68, -6.25], "axis_of_b_in_HSE06": "-0.05 -0.04 1.00", "quadrupole_coupling_eQVzz/h_MHz": {"HSE06": 5.3, "DD-PBE0": 5.29, "r²SCAN": 4.7, "PBEsol": 3.58, "PBEsol on the mesh": 3.65}, "η_in_HSE06": 0.03}, {"nucleus": "²⁷Al", "count": 1, "place_Å": "-0.09 -0.94 2.50", "from_the_nearest_atom_with_the_most_spin_Å": 3.03, "neighbours": "4 N at 1.87 to 1.91 Å", "spin_on_each_atom": {"HSE06": -0.001, "DD-PBE0": -0.001, "r²SCAN": -0.003, "PBEsol": 0.002, "PBEsol on the mesh": 0.001}, "spin_in_its_sphere_in_HSE06": {"s": -0.003, "p": -0.005, "d": 0.004}, "isotropic_a_MHz": {"HSE06": -14.1, "DD-PBE0": -14.0, "r²SCAN": -12.9, "PBEsol": -9.19, "PBEsol on the mesh": -9.3}, "axial_b_MHz": {"HSE06": 0.56, "DD-PBE0": 0.56, "r²SCAN": 0.42, "PBEsol": 0.43, "PBEsol on the mesh": 0.45}, "principal_values_in_HSE06_MHz": [-14.8, -14.5, -13.0], "axis_of_b_in_HSE06": "0.88 0.47 -0.03", "quadrupole_coupling_eQVzz/h_MHz": {"HSE06": 4.98, "DD-PBE0": 4.98, "r²SCAN": 4.72, "PBEsol": 4.73, "PBEsol on the mesh": 4.73}, "η_in_HSE06": 0.08}, {"nucleus": "²⁷Al", "count": 1, "place_Å": "3.15 -0.97 2.55", "from_the_nearest_atom_with_the_most_spin_Å": 4.73, "neighbours": "4 N at 1.87 to 1.91 Å", "spin_on_each_atom": {"HSE06": -0.003, "DD-PBE0": -0.003, "r²SCAN": -0.004, "PBEsol": 0.0, "PBEsol on the mesh": -0.001}, "spin_in_its_sphere_in_HSE06": {"s": -0.003, "p": -0.005, "d": 0.003}, "isotropic_a_MHz": {"HSE06": -12.9, "DD-PBE0": -12.8, "r²SCAN": -12.1, "PBEsol": -9.15, "PBEsol on the mesh": -9.26}, "axial_b_MHz": {"HSE06": 0.53, "DD-PBE0": 0.53, "r²SCAN": 0.4, "PBEsol": 0.41, "PBEsol on the mesh": 0.42}, "principal_values_in_HSE06_MHz": [-13.6, -13.3, -11.8], "axis_of_b_in_HSE06": "0.89 -0.43 0.12", "quadrupole_coupling_eQVzz/h_MHz": {"HSE06": 5.14, "DD-PBE0": 5.13, "r²SCAN": 4.84, "PBEsol": 4.74, "PBEsol on the mesh": 4.73}, "η_in_HSE06": 0.46}, {"nucleus": "²⁷Al", "count": 1, "place_Å": "1.54 1.82 2.55", "from_the_nearest_atom_with_the_most_spin_Å": 4.57, "neighbours": "4 N at 1.87 to 1.91 Å", "spin_on_each_atom": {"HSE06": -0.004, "DD-PBE0": -0.004, "r²SCAN": -0.005, "PBEsol": -0.001, "PBEsol on the mesh": -0.001}, "spin_in_its_sphere_in_HSE06": {"s": -0.003, "p": -0.005, "d": 0.003}, "isotropic_a_MHz": {"HSE06": -12.9, "DD-PBE0": -12.8, "r²SCAN": -12.1, "PBEsol": -9.27, "PBEsol on the mesh": -9.12}, "axial_b_MHz": {"HSE06": 0.48, "DD-PBE0": 0.48, "r²SCAN": 0.35, "PBEsol": 0.35, "PBEsol on the mesh": 0.37}, "principal_values_in_HSE06_MHz": [-13.6, -13.2, -11.9], "axis_of_b_in_HSE06": "0.08 0.98 0.15", "quadrupole_coupling_eQVzz/h_MHz": {"HSE06": 5.01, "DD-PBE0": 5.0, "r²SCAN": 4.71, "PBEsol": 4.6, "PBEsol on the mesh": 4.59}, "η_in_HSE06": 0.56}, {"nucleus": "²⁷Al", "count": 1, "place_Å": "-0.05 -2.74 0.09", "from_the_nearest_atom_with_the_most_spin_Å": 1.96, "neighbours": "4 N at 1.87 to 1.96 Å", "spin_on_each_atom": {"HSE06": -0.001, "DD-PBE0": -0.001, "r²SCAN": -0.003, "PBEsol": 0.001, "PBEsol on the mesh": 0.001}, "spin_in_its_sphere_in_HSE06": {"s": -0.003, "p": -0.005, "d": 0.003}, "isotropic_a_MHz": {"HSE06": -12.5, "DD-PBE0": -12.4, "r²SCAN": -12.7, "PBEsol": -10.4, "PBEsol on the mesh": -10.3}, "axial_b_MHz": {"HSE06": 0.42, "DD-PBE0": 0.42, "r²SCAN": 0.3, "PBEsol": 0.33, "PBEsol on the mesh": 0.33}, "principal_values_in_HSE06_MHz": [-13.0, -12.7, -11.6], "axis_of_b_in_HSE06": "-0.42 0.86 -0.30", "quadrupole_coupling_eQVzz/h_MHz": {"HSE06": 6.27, "DD-PBE0": 6.27, "r²SCAN": 5.79, "PBEsol": 5.49, "PBEsol on the mesh": 5.55}, "η_in_HSE06": 0.41}], "agreement_between_methods": {"about": "Each is against HSE06. The overlap is 1 − Σ|s − s′|/Σ(|s| + |s′|) over all atoms, and is 1 where their spins are the same. The counts and the mean are over the shells above that have a principal value of 5 MHz or more in HSE06, and the mean is of the changes' sizes, in the principal value whose axis lies nearest to that of HSE06's largest. DD-PBE0 has nearly HSE06's share of exact exchange in this host, so their agreement is little test.", "DD-PBE0": {"overlap_of_the_atoms'_spins": 1.0, "shells_with_the_same_sign_of_a": "8 of 8", "same_strongest_shell": true, "mean_change_in_the_largest_principal_value_percent": 1}, "r²SCAN": {"overlap_of_the_atoms'_spins": 0.94, "shells_with_the_same_sign_of_a": "7 of 7", "same_strongest_shell": true, "mean_change_in_the_largest_principal_value_percent": 10}, "PBEsol": {"overlap_of_the_atoms'_spins": 0.84, "shells_with_the_same_sign_of_a": "8 of 8", "same_strongest_shell": true, "mean_change_in_the_largest_principal_value_percent": 27}}, "host_crystal": {"space_group": "P6_3mc", "primitive_cell_Å": ["3.1071 0.0000 0.0000", "-1.5536 2.6908 0.0000", "0.0000 0.0000 4.9789"], "supercell_matrix": [[-4, 0, 0], [1, -2, 2], [2, 5, 0]], "nearest_image_Å": 12.4}, "run_times": ["a rough start in PBEsol or PBEsol+U, an HSE06 relaxation, and the couplings in HSE06 and then in the three other methods, and in PBEsol on a mesh, in VASP (160 atoms): 2,936 s on 16 vCPUs (Intel Xeon)."]}